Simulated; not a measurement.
{"material": "amorphous Zr₀.₇Y₀.₃O₁.₈₅ on Ge", "family": "amorphous insulators on silicon, germanium and other cubic channels", "design": {"channel": "Ge", "host": "Zr", "guest": "Y", "share": 0.3, "nitrogen": 0}, "what": "band alignment of amorphous Zr₀.₇Y₀.₃O₁.₈₅ and Ge(001), as the mean of 10 stacks", "method": "A stack is periodic, with two abrupt interfaces on Ge(001), and has no native oxide, interlayer, hydrogen or fixed charge. The insulator has just enough extra anions to take the electrons of the faces' cut bonds. The insulator was melted and quenched between the faces by the learned potential PET-MAD, with every mass set to 25 u, under restraints that keep the channel whole, its back bonds free of anions, the anions apart and the film unpolarised. Then r²SCAN relaxed it for up to about eight steps at one k-point, with the channel's inner planes held, and lined up the two sides by the potentials at their atoms. The insulator's edges are medians over 6 cells of the glass alone, which PET-MAD quenched and r²SCAN relaxed. They are from PBE0 with 1/ε∞ of exact exchange, in one snapshot of PET-MAD's zero-point and 300 K vibrations. The channel's edges are HSE06's at r²SCAN's lattice, with the valence edge raised as spin–orbit coupling raises r²SCAN's. The code is our DFT code, but for the channel's lattice and spin–orbit shift and the glass's ε∞, which are VASP's. The optical permittivity is from r²SCAN in VASP.", "check_against_measurements": {"summary": "This method failed its check, against internal photoemission from one group on 12 channels and photoemission from seven groups on silicon. Between channels, a change in the insulator's conduction edge over the channel's valence edge was 0.68 eV off (root mean square), where 0.5 was allowed and predicting no change gives 0.70. A change of insulator was 0.69 eV off for electrons, against 0.64, and 0.87 for holes, against 0.92. Without silica, both were about twice as far off as predicting no change. Against internal photoemission, the conduction edges of insulators other than silica lay 0.5 eV too low on silicon, on average, and 0.5 eV too high on germanium. Barriers for holes were 0.7 eV too high on average, and Al₂O₃'s and HfO₂'s on silicon 0.9 to 2.3 eV too high. Nine of the alloy channels weren't compared, SiGe among them. The channel's gap, which the barrier for electrons subtracts, is unchecked, as are the density, the permittivity and the bonds.", "properties": {}}, "caveats": ["The potential feels no long-range field, and it sets where the ions near the interface end up, and so the interface's dipole. Melting eight pairs again in r²SCAN moved their mean barriers by up to 0.7 eV, and the standard errors leave that out.", "A stack has a gap if r²SCAN gives it over 0.3 eV at its one k-point. The others are averaged in, and the mean is unsound if they are the majority.", "By our own rule, a cell is partly crystallised if its cations' strongest Bragg peak is over half a perfect crystal's. Glassy ones have 0.15 to 0.4 of it, and some lie between.", "The hybrid's gaps of these glasses can miss those of real films by about 2 eV either way. Silica's is 9.9 eV against a measured 8.9 (Afanas'ev and Stesmans, 2000)."], "percent_of_stacks_with_a_gap": 100.0, "channel_gap_ev": 0.618, "values": {"electron_barrier_ev": 2.369, "hole_barrier_ev": 2.79, "insulator_gap_ev": 5.778, "density_g_cm3": 5.162, "optical_permittivity": 4.233}, "standard_errors_of_sampling": {"electron_barrier_ev": 0.097, "hole_barrier_ev": 0.083, "insulator_gap_ev": 0.125, "density_g_cm3": 0.039, "optical_permittivity": 0.047}, "standard_deviation_between_stacks_ev": 0.199, "with_the_glass_edges_from": {"r2scan": {"electron_barrier_ev": 1.816, "hole_barrier_ev": 1.951}, "hse06": {"electron_barrier_ev": 2.166, "hole_barrier_ev": 2.67}, "dielectric_dependent_pbe0_at_rest": {"electron_barrier_ev": 2.502, "hole_barrier_ev": 2.985}}, "partly_crystallised_but_counted_with_the_rest": {"stacks": "0 of 10", "cells_of_the_glass": "2 of 6"}, "definitions": "The barrier for holes is the channel's valence edge less the insulator's, and that for electrons is the insulator's conduction edge less the channel's. By our own rule, the glass's valence edge passes over one filled level for every 20 anions, which in oxides usually puts it 0.2 to 0.7 eV under the highest, and with nitrogen can put it further. Its conduction edge passes over up to as many empty levels that are spread over fewer than ten atoms.", "run_times": ["r²SCAN and HSE06 on the channel's crystal in our DFT code (8 atoms): 44 s on 16 vCPUs (Intel Xeon).", "melt, quench and vibrations of the glass with PET-MAD, 6 runs (97 atoms): 1,928 to 1,986 s each on 4 vCPUs (AMD EPYC).", "r²SCAN relaxation of the glass in our DFT code, 6 runs (97 atoms): 87 to 364 s each on 16 vCPUs (AMD EPYC, Intel Xeon).", "levels of the glass in our DFT code, once with HSE06 and twice with dielectric-dependent PBE0, 6 runs (97 atoms): 186 to 723 s each on 16 vCPUs (AMD EPYC, Intel Xeon).", "melt and quench of the insulator on the channel with PET-MAD, 10 runs (218 atoms): 545 to 1,784 s each on 16 vCPUs (AMD EPYC, Intel Xeon).", "r²SCAN relaxation of the stack in our DFT code, 10 runs (218 atoms): 170 to 434 s each on 16 vCPUs (AMD EPYC, Intel Xeon)."]}